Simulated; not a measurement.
{"step": "SiBr3N(CH3)2* → SiBr2N(CH3)2* + Br*", "face": "ZrSi₂(021)", "about": "Part of a network of reactions for the thermal atomic layer deposition of ZrSi2 on itself. The slab was cut from the crystal at rev-vdW-DF2's lattice (a = 3.698, b = 14.789, c = 3.674 Å), and is 8.9 Å thick, with its lowest 56% of atoms held and Si outermost. In rev-vdW-DF2 it had the lowest surface energy, by only 2.8%, of 36 endings of 9 low-index faces that aren't polar, each in its smallest cell, at chemical potentials midway between those of the film's equilibria with its two neighbouring solids. In rev-vdW-DF2's tests of this slab with Cl, CO and an adatom, a finer k-mesh than the energies' moved an energy of adsorption by up to 0.02 eV (1.3%), a wider cell (where the site was the same) by 0.03 eV (2.3%), and more held layers by 0.10 eV (7.1%), where the percentages are of those energies' mean size. By rev-vdW-DF2's static energies this ending would take up more Si even at the film's Si-poor limit, so a lone fragment here binds to a face that would probably be partly covered.", "method": "Plane-wave PAW DFT in our DFT code. rev-vdW-DF2 made the structures and vibrations, from starts that learned potentials proposed, and r²SCAN+rVV10, optB88-vdW and RPBE are single points on those structures. optB88-vdW is close kin to rev-vdW-DF2, so their agreement shows little, and RPBE has no dispersion, so it binds large fragments too weakly. A star marks what is adsorbed. Each fragment is alone in its cell on a clean face, where a film that grows is crowded and rough. Energies are electronic, with no zero-point energy unless they say so. The slab is Zr18Si36, with its lowest 30 atoms held, in a cell of 0.92 nm² by 27.5 Å, with a dipole correction. Its k-mesh is 2×2 shifted for structures and 3×3 for energies, which are extrapolated from a Gaussian smearing of 0.2 eV. Each energy had a search for lower electronic states. rev-vdW-DF2's also tested for a magnet, and the other methods have spin only where it found one. Wavenumbers are with the slab held still, so by the reduced mass the stretch of a bond to one of its atoms is too low, by up to about half where that atom is much the lighter. Reactants and products are each at their lowest found, and apart, from runs that aren't among those timed here. For a metal complex that any cycle doses, a whole silane, H2, O2, O3 and N2O, that is only among the forms in which it lands from the gas. Free molecules and solids were relaxed in rev-vdW-DF2 too, in cells and meshes of their own, and each method has one cutoff for them and the slab. Atoms count as bonded within 1.22 times the sum of their covalent radii plus 0.1 Å, and hollows of different stacking aren't told apart.", "search": "The learned potential PET-MAD began 18 scans and 40 guesses with the bonds half made, and refined the lowest, which it also tried at 24 other places. Another learned potential climbed from 32 copies of the lowest tops. DFT tried 4 of the lowest paths, and a lower one may exist. Moves between sites and conformers are taken to be faster than the step. One calculator jumped between all these structures, which is the likely cause of any warning on its trajectory's energy.", "known_errors": ["Against 15 barriers of small molecules on Ru, Rh, Ir and NiAl, derived from measurements (three are those of functionals that match molecular beams, one of them RPBE), the mean absolute error was 0.41 eV (46% of the mean size) in rev-vdW-DF2, 0.50 (55%) in r²SCAN+rVV10, 0.35 (39%) in optB88-vdW and 0.16 (18%) in RPBE. On average rev-vdW-DF2 put the 7 from the gas 0.56 eV (77%) too low, the 5 splittings on the surface 0.29 eV (31%) too low and the 3 recombinations 0.28 eV (22%) too high. In rev-vdW-DF2, 29 differences between them of over 0.2 eV (0.87 on average) were 58% off, and 86% had the right sign. So rev-vdW-DF2 missed our pass mark (0.2 eV and 25%, with differences under 50% off and 85% right in sign). RPBE met it. Trends between faces are barely tested. No measured case had a halogen, a precursor or a large ligand, or was on Mo or a silicide.", "A random 162 steps were searched again on PET-MAD alone, about three times as hard and from another seed. In rev-vdW-DF2 its top was over 0.1 eV lower (about 14% of a typical barrier) in 24, and that much higher in 11. Only 10 of the lower ones were converged saddles that lead to the products, and those were at most 0.5 eV lower.", "As a test of the program alone, VASP made r²SCAN+rVV10 single points on the same structures for 1099 steps of smaller fragments without spin. Its barriers differed from our DFT code's by a mean 0.004 eV (0.6% of their mean size), and by at most 0.03."], "outcome": "The top is a saddle that was converged on DFT's forces, with a negative curvature along its mode. DFT relaxations from its two sides gave the structures before and after it. Those could stop at 0.05 eV/Å, so either may be a shelf and no true minimum.", "top_above_the_reactants_eV": {"rev-vdW-DF2": 0.2, "r²SCAN+rVV10": 0.4, "optB88-vdW": 0.28, "RPBE": 0.55, "range": "0.35 eV, 98% of their mean size (0.20 eV without RPBE)"}, "top_above_the_free_molecule_eV": {"rev-vdW-DF2": -0.57, "r²SCAN+rVV10": -0.39, "optB88-vdW": -0.64, "RPBE": 0.93, "range": "1.57 eV, 248% of their mean size (0.25 eV without RPBE)", "signs": "differ, but only by RPBE's"}, "reaction_energy_eV": {"rev-vdW-DF2": -1.59, "r²SCAN+rVV10": -1.71, "optB88-vdW": -1.51, "RPBE": -1.22, "range": "0.49 eV, 33% of their mean size (0.20 eV without RPBE)", "signs": "agree"}, "rates": {"about": "By transition-state theory, at kT/h over the highest in free energy of the top and the two sides, with no tunnelling, diffusion or count of equivalent paths. Where two fragments meet, a constant is per site, and is to be multiplied by both coverages. The adsorbate's atoms vibrate harmonically on a rigid slab, with imaginary modes and those under 50 cm⁻¹ raised to that, which understates the entropy of what is loosely bound.", "°C": [200, 300, 400], "forward": {"rev-vdW-DF2_zero_point_change_to_the_top_eV": -0.02, "rev-vdW-DF2_prefactor_over_the_top_at_300_°C_per_s": "1.8e+12", "log10_rate_constant_per_s": {"rev-vdW-DF2": [10.3, 10.7, 10.9], "r²SCAN+rVV10": [8.3, 9.0, 9.5], "optB88-vdW": [9.6, 10.1, 10.4], "RPBE": [6.7, 7.7, 8.4], "range": [3.6, 3.0, 2.5], "range_without_RPBE": [2.0, 1.7, 1.4]}}, "backward": {"rev-vdW-DF2_zero_point_change_to_the_top_eV": -0.01, "rev-vdW-DF2_prefactor_over_the_top_at_300_°C_per_s": "7.7e+11", "log10_rate_constant_per_s": {"rev-vdW-DF2": [-7.2, -3.8, -1.5], "r²SCAN+rVV10": [-10.5, -6.6, -3.9], "optB88-vdW": [-7.1, -3.7, -1.4], "RPBE": [-6.8, -3.6, -1.3], "range": [3.7, 3.0, 2.6], "range_without_RPBE": [3.4, 2.9, 2.5]}}, "from_the_gas": {"about": "Of an ideal gas that is trapped at every collision, and then either leaves or takes this step, on 15 sites a nm².", "collisions_per_site_and_s_at_10_Pa": [4600.0, 4200.0, 3800.0], "log10_chance_per_collision": {"rev-vdW-DF2": [-0.5, -1.2, -1.8], "r²SCAN+rVV10": [-2.3, -2.8, -3.2], "optB88-vdW": [-0.1, -0.7, -1.3], "RPBE": [-16.3, -14.4, -13.1], "range": [16.2, 13.7, 11.8], "range_without_RPBE": [2.2, 2.1, 1.9]}}}, "in_rev-vdW-DF2": {"apart": {"SiBr3N(CH3)2*": "no bond to the slab", "Br*": "Br to 1 Si and 1 Zr", "SiBr2N(CH3)2*": "Si to 1 Si; Br to 1 Zr"}, "along_the_path": {"before": {"eV_against_the_top_on_the_structures_mesh": -0.22, "parting_Si10–Br12_Å": 2.22, "bonded": "no bond to the slab"}, "top": {"eV_against_the_top_on_the_structures_mesh": 0.0, "parting_Si10–Br12_Å": 2.46, "bonded": "N to 1 Si; Br to 1 Zr; Br to 1 Si and 1 Zr"}, "after": {"eV_against_the_top_on_the_structures_mesh": -0.55, "parting_Si10–Br12_Å": 3.31, "bonded": "N to 1 Si; Br to 1 Zr; Br to 1 Si and 1 Zr"}}, "at_the_top": {"bonds_to_the_slab_Å": {"N5–Si(s)": [2.26], "Br11–Zr(s)": [3.37], "Br12–Si(s)": [2.84], "Br12–Zr(s)": [2.91]}, "own_bonds_Å": {"C1–N5": 1.49, "N5–C6": 1.49, "N5–Si10": 1.81, "Si10–Br11": 2.27, "Si10–Br12": 2.46, "Si10–Br13": 2.27}, "bader_charge_e": -0.4, "bader_charges_e": {"C1": 0.27, "N5": -1.43, "C6": 0.27, "Si10": 2.03, "Br11": -0.64, "Br12": -0.46, "Br13": -0.61}, "work_function_eV": {"clean": 4.95, "with_it": 4.33}, "d_band_centre_of_the_bonded_atoms_when_clean_eV": 1.31, "largest_move_of_a_slab_atom_Å": 0.17, "wavenumbers_cm-1": "75i 22 33 42 54 59 80 97 113 117 156 172 186 226 253 255 349 378 402 434 577 870 1003 1067 1094 1126 1206 1379 1403 1414 1428 1435 1447 2910 2917 2981 2983 3007 3032", "structure_Å": "C1 0.00 0.00 2.66; H2 -0.15 0.09 3.75; H3 -0.18 -1.03 2.35; H4 -0.71 0.66 2.14; N5 1.38 0.41 2.29; C6 1.58 1.84 2.64; H7 0.89 2.46 2.04; H8 1.37 2.01 3.71; H9 2.61 2.15 2.42; Si10 2.73 -0.60 2.95; Br11 2.18 -2.73 2.37; Br12 4.81 -0.26 1.69; Br13 2.62 -0.48 5.22; Si(s) 1.61 0.16 0.06; Zr(s) 2.10 -2.39 -0.99; Zr(s) 4.15 0.64 -0.99; Si(s) 6.51 -0.84 -0.51"}}, "notes": ["SiBr3N(CH3)2* is taken as it lands from the gas, with no full bond from its Si to the slab. A form with one may be much lower, and may be the one in which it lands on another face.", "In RPBE the reactant lies above the free molecule at this structure, so that method's rates here mean little."], "run_times": ["a search for a fragment's poses with the learned potential PET-MAD (67 atoms): 498 s on 16 vCPUs (AMD EPYC).", "a search for a step's saddles with the learned potential PET-MAD (67 atoms): 779 s on 16 vCPUs (AMD EPYC).", "rev-vdW-DF2 search for a saddle and its ends in our DFT code, with the learned potential PET-MAD choosing the steps, 2 runs (67 atoms): 477 to 1,081 s each on 16 vCPUs (Intel Xeon).", "rev-vdW-DF2 relaxation of a slab in our DFT code (54 atoms): 18 s on 16 vCPUs (AMD EPYC).", "rev-vdW-DF2 single point on a slab in our DFT code, with a search for lower electronic states, 3 runs (54 to 67 atoms): 10 to 330 s each on 16 vCPUs (AMD EPYC, Intel Xeon).", "r²SCAN+rVV10 single point on a slab in our DFT code, with a search for lower electronic states, 2 runs (54 to 67 atoms): 146 to 227 s each on 16 vCPUs (Intel Xeon).", "optB88-vdW single point on a slab in our DFT code, with a search for lower electronic states, 2 runs (54 to 67 atoms): 48 to 75 s each on 16 vCPUs (AMD EPYC, Intel Xeon).", "RPBE single point on a slab in our DFT code, with a search for lower electronic states, 2 runs (54 to 67 atoms): 42 to 56 s each on 16 vCPUs (Intel Xeon).", "searches for saddles and their ends with a learned potential, and not DFT (67 atoms): 21 s on one shared H100.", "rev-vdW-DF2 force constants of an adsorbate by finite differences in our DFT code, 3 runs (67 atoms): 262 to 830 s each on 16 vCPUs (AMD EPYC, Intel Xeon)."]}